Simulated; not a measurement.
{"formula": "AgGaSiS4", "space_group": "I-4", "property": "point defect", "of": {"defect": "Ag on Ga's site"}, "method": {"name": "r²SCAN supercell at one k-point, searched from several starting structures in PBEsol, corrected for its size, and set against HSE06's band edges", "program": "VASP 6.6.1, with our DFT code for the band edges and the permittivity, and pydefect 0.10.1 for the correction", "known_error": "This sort of defect wasn't checked systematically, but donors' levels deeper than 0.1 eV were 0.4 eV from measured ones on average, and anion vacancies' 0.6 eV, and localised holes were up to 0.8 eV too deep; formation energies were 0.5 eV off for Schottky and Frenkel pairs, nearly all in halides, and a like calculation of neutral oxygen vacancies was 0.8 eV off."}, "notes": ["Charges from +4 to −4 were calculated, in a supercell of 56 atoms whose images lie 11.5 Å apart. There, at one mean-value k-point, away from Γ, VASP relaxed 31 defect structures with PBEsol, and then, with r²SCAN, the best at each charge that the defect held. A relaxation stops, often at its first step in the second functional, once it is predicted to gain under 4 meV more in the first or 8 meV in the second, and that gain is counted. One that runs out of steps may have up to 50 meV left. The size correction (after Kumagai and Oba) uses a static permittivity of 8.1 to 8.2 by axis.", "Where Ag has a partly filled d or f shell, its levels are less sure, since r²SCAN misplaces such a shell.", "The remaining notes are on the crystal's structure and ground state.", "r²SCAN puts Cu's and Ag's filled d levels too high, so such a compound's gap is typically 0.6 to 1.1 eV too narrow, and can close."], "caution": "Some of these results are doubtful; see the notes after them.", "structure": {"cell": {"a": 5.735, "c": 9.425}, "sites": [["Ag", "2a", 0, 0, 0], ["Ga", "2b", 0, 0, 0.5], ["Si", "2c", 0, 0.5, 0.25], ["S", "8g", 0.2093, 0.253, 0.3617]], "relaxed_in": "r²SCAN", "starting_structure": "a calculated one from the Alexandria database"}, "values": {"host_band_gap_eV": 3.56, "stable_charges": null, "transition_levels": [{"charges": "0/-1", "above_valence_band_eV": null, "below_conduction_band_eV": null}, {"charges": "-1/-2", "above_valence_band_eV": 1.62, "below_conduction_band_eV": 1.94}], "formation_energy_with_fermi_level_at_valence_band_top_eV": {"0": null, "-1": 2.64, "-2": 4.26, "-3": 8.71}, "formation_energy_with_fermi_level_in_mid_gap_eV": 0.7, "growth_for_these_energies": {"favours_the_defect": "most", "chemical_potentials_from_elements_at_0_K_eV": {"Ag": -0.28, "Ga": -2.26}, "in_equilibrium_with": ["elemental S", "solid SiS₂ from the Materials Project", "solid AgGaS₂ from the Materials Project", "solid Ag₁₀Si₃S₁₁ from the Materials Project"]}, "opposite_growth": {"chemical_potentials_from_elements_at_0_K_eV": {"Ag": 0.0, "Ga": -0.57}, "in_equilibrium_with": ["solid AgGaS₂ from the Materials Project", "solid GaS from the Materials Project"], "adds_to_formation_energy_eV": 1.41}, "unpaired_electrons": {"-1": 1, "-2": 0}}, "ground_state": {"method": "r²SCAN", "program": "our DFT code", "energy_above_hull_meV_per_atom": 0, "magnetic_order": "none"}, "notes_on_the_results": {"notes": ["Aligned by the mean electrostatic potential, HSE06's valence-band top lies 0.53 eV below r²SCAN's, and its conduction-band bottom 0.21 eV above r²SCAN's, whose gap is 2.82 eV with the supercell's settings. Unless it is said below, a deep level stays put while those edges move, so its depth changes by that edge's shift.", "The level (0/−1) isn't given: a further hole may well be held like the one before it, but this method can't show how deeply. At the level (−1/−2) the hole is localised on and around one Ag (one with 4 S neighbours), though it is at the point of spreading. Its energy is taken from the orbital that it empties, in the distorted cell with that orbital filled, since r²SCAN would spread it out, and moves with the valence-band top from r²SCAN to HSE06. In our tests holes that spread this far over their neighbours came out 0.2 to 0.3 eV too deep in a cell of the usual size.", "At a charge of −2, it has 4 S at 2.49 Å, where Ga had 4 S at 2.29 Å. At a charge of +1, with one unpaired electron and 53% of the atoms' spin on one S and one Ag, it has 3 S at 2.35 to 2.51 Å, where Ga had 4 S at 2.29 Å (of which 1 S is now 3.14 Å away), and lies 0.9 Å off the site, and one S atom has moved 1.2 Å off its site, and two S have formed a bond of 2.03 Å. At a charge of −1 the defect has the localised hole. 34% of its orbital is on one Ag, with 34% in all on two S nearby. The Ag's 4 bonds to S, of 2.49 Å, shorten by between 0.05 and 0.09 Å.", "The following capture's numbers are only for information, and aren't settled, since the carrier is loosely trapped, and in GaN such a one's emission came out 0.8 eV too low. At a charge of −1 the defect can capture an electron from the conduction-band bottom, which frees 1.94 eV. The atoms then move, by 2.9 amu^½ Å in mass-weighted distance, and give 0.41 eV to phonons, so the emission peaks at 1.53 eV. Of that relaxation, 0.12 eV is the correction for the cell's size, mostly for the ions' polarisation beyond it. The motion and its forces are only those within the cell. By the forces that set off that motion, the phonons' mean energy is 49 meV, and so the Huang–Rhys factor is 8.5. That makes the band 0.34 eV wide at half its height in the cold, and 0.39 eV at 300 K. The two states' parabolas cross 1.4 eV up, which is the classical barrier to capture without light. Any error in HSE06's gap passes into these energies.", "These further numbers aren't settled. States at a charge of +2 and 0 aren't counted, since this method can't put a further, loosely held hole on the same footing as the trapped first one. If they are counted, then by r²SCAN's own states, at +4, +3, +2, +1, 0, −1, −2, −3 and −4, without the trapped one, (+2/+1) lies 0.12 eV above the valence-band top, (+1/0) lies 0.42 eV above the valence-band top and (0/−1) lies 1.05 eV above the valence-band top. A carrier in a wide orbital is counted from its band edge there, and moves with it from r²SCAN to HSE06. The energy of so spread a hole depends on the cell. At its one k-point, the perfect crystal's highest filled level lies 0.06 eV below the valence-band top.", "Whether a charge more positive than 0 is stable isn't known, since that turns on an energy that this method can't give.", "These numbers aren't settled, and are only for information. The charges that came out stable are +1, −1 and −2. With the Fermi level at the valence-band top, the formation energy came out at 1.61 eV at a charge of +1 and 2.39 eV or less at 0. A bound isn't a run's energy, but that of the next charge with a weakly bound carrier added. Counted from the valence-band top, the runs put the level (+1/−1) at 0.51 eV.", "With the Fermi level at the valence-band top, the formation energy is 12.91 eV at a charge of −4. By these runs that charge is never stable, and in a larger cell the defect may not keep it.", "With the Fermi level less than 1.43 eV below the conduction-band bottom its energy is below zero, so it would form until it had pushed the Fermi level back.", "The size correction reaches 1.8 eV, so the energy at a charge of −3 is less sure. Only the nearest neighbours are listed, so longer bonds may be left out. HSE06 often makes so wide a gap too narrow, by a few tenths of an eV or, in the widest, by over 2 eV, so levels may lie further from one edge or both than is given, and one just inside the true gap may be missed. The edges' error also passes into the formation energies of charged states, and of those with a shallow or localised carrier."]}, "run_times": {"this_property": ["Our DFT code, r²SCAN single point (7 atoms, 4×4×4 k-mesh): 6 s on 4 vCPUs (AMD EPYC).", "Our DFT code, HSE06 single point with band energies (7 atoms, 4×4×4 k-mesh, bands at 3 k-points): 27 s on 16 vCPUs (AMD EPYC).", "Our DFT code, r²SCAN single point with band energies (7 atoms, 5×5×5 k-mesh, bands at 4 k-points): 7 s on 4 vCPUs (AMD EPYC).", "Our DFT code, r²SCAN DFPT Γ-point phonons, permittivity and Born charges with their ground state (7 atoms, 4×4×4 k-mesh, further k-points of its own for the field's response): 15 s on 16 vCPUs (AMD EPYC).", "pydefect, finite-size charge corrections, 42 runs: 2 to 3 s each on 4 vCPUs (Intel Xeon), summing to 90 s.", "Its runs, timed or not, include those on the perfect crystal, and any on an element, but not those behind its hull of competing phases."]}}